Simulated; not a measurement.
{"formula": "NbO2", "space_group": "I4_1/a", "property": "doping limits", "method": {"name": "r²SCAN supercells of the charged native defects, at one k-point, corrected for their size, and set against HSE06's band edges, with the energies of some that come near setting a limit from a larger supercell of 192 atoms", "program": "VASP 6.6.1, with our DFT code for the band edges and the permittivity, and pydefect 0.10.1 for the correction", "known_error": "Where two crystals' limits differed by 0.75 eV or more, the one with the lower value had reached the higher measured carrier density in 26 of 26 p-type pairs, mostly against three oxides, and 36 of 47 n-type ones, and in wide gaps the limits can be too hopeful by 0.7 eV or more."}, "notes": ["A limit is the Fermi level at which the first of these native defects costs nothing, and says nothing of whether a dopant dissolves or is shallow."], "caution": "Some of these results are doubtful; see the notes after them.", "structure": {"origin_choice": 2, "cell": {"a": 13.728, "c": 5.99}, "sites": [["Nb", "16f", 0.114, 0.1245, 0.4736], ["Nb", "16f", 0.1251, 0.3845, 0.2205], ["O", "16f", 0.0127, 0.3743, 0.9899], ["O", "16f", 0.0258, 0.3757, 0.5031], ["O", "16f", 0.125, 0.0129, 0.2573], ["O", "16f", 0.125, 0.0239, 0.7486]], "relaxed_in": "r²SCAN", "starting_structure": "a measured one from the Crystallography Open Database"}, "values": {"host_band_gap_eV": 1.5, "p_type_limit_above_valence_band_eV": 0.38, "n_type_limit_below_conduction_band_eV": null, "growth_for_these_limits": "the best for each doping"}, "ground_state": {"method": "r²SCAN", "program": "our DFT code", "energy_above_hull_meV_per_atom": 0, "magnetic_order": "none"}, "notes_on_the_results": {"notes": ["The limits are from vacancies of Nb and O; interstitial Nb and O; the antisites Nb on O and O on Nb. Of the sites of O, only three were calculated. Net charges are in brackets, with any spin. The elements' usual charges are no guide here, so each is taken with its electrons paired at growing charges of both signs, up to one that is too great for it, and beyond 4 only as far as its ions' full charges lead. Unpaired electrons are tried where one of those states has a level for them. A listed state needn't be the defect's stable one anywhere in the gap, and at a high charge may include carriers that the host traps beside it. A defect that rebuilds its bonds in a way that wasn't calculated may cost less, which would make a limit too hopeful. The supercell has 96 atoms, and its images lie 10.2 Å apart. There, at one mean-value k-point, away from Γ, VASP relaxed 264 defect structures with PBEsol, and then, with r²SCAN, each defect's best at each charge that it held. A relaxation stops, often at its first step in the second functional, once it is predicted to gain under 4 meV more in the first or 8 meV in the second, and that gain is counted. One that runs out of steps may have up to 50 meV left. The size correction (after Kumagai and Oba) uses a static permittivity of 22 to 35 by axis.", "Aligned by the mean electrostatic potential, HSE06's valence-band top lies 0.48 eV below r²SCAN's, and its conduction-band bottom 0.33 eV above r²SCAN's, whose gap is 0.70 eV with the supercell's settings. The chemical potentials are bounded by the crystal's competing phases, calculated in our DFT code with r²SCAN at 0 K, and by O₂ at 1000 K and 1 bar, with free energies from CODATA and the NIST-JANAF tables. Any lower form of its own formula is ignored.", "With r²SCAN, VASP also relaxed the defects that come within 0.2 eV of setting the p-type limit in a larger supercell, of 192 atoms whose images lie 13.2 Å apart, and corrected them likewise. That changed their energies by +0.76 eV for interstitial Nb (5+), +0.45 eV for interstitial O (4+), +0.74 eV for interstitial Nb (3+), −0.03 eV for the O vacancy (5+, spin 1/2) and +0.87 eV for Nb on O (7+). The results include those changes, while the structures and the other defects' energies are the first cell's. The first cell alone gave a p-type limit of 0.54 eV. In our tests, doubling the cell once more moved such defects' pinning levels by 0.03 eV on average, either way, and by 0.16 at most.", "p-type limit: 0.38 eV, counted from the valence-band top into the gap. With the Fermi level there, interstitial Nb (5+) costs nothing. This is in the growth that favours p-type doping most, with chemical potentials, counted from the elements at 0 K, of −1.28 eV for Nb and −3.54 eV for O, in equilibrium with solid Nb₁₂O₂₉ from the Materials Project.", "In that growth, with the Fermi level at the valence-band top, the formation energies, in the order in which the donors would pin it, are −1.92 eV for interstitial Nb (5+), −1.20 eV for interstitial O (4+), −1.32 eV for the O vacancy (5+, spin 1/2), −0.67 eV for the O vacancy (4+), −0.20 eV for interstitial O (2+), −0.65 eV for Nb on O (7+), −0.31 eV for Nb on O (5+), −0.16 eV for interstitial Nb (3+), 0.21 eV for the O vacancy (3+, spin 1/2), 0.31 eV for the Nb vacancy (+), 1.19 eV for Nb on O (3+), 0.88 eV for the O vacancy (2+), 0.65 eV for interstitial Nb (+), 1.89 eV for Nb on O (2+, spin 1/2), 3.92 eV for O on Nb (3+), 2.72 eV for Nb on O (+) and 5.68 eV for O on Nb (+). Interstitial Nb (5+) has 6 O at 2.14 to 2.17 Å.", "n-type limit: not settled, since the perfect crystal itself gains by the distortion that the Nb vacancy (3−) sets off. Taken as they are, the energies put it at −0.17 eV, counted from the conduction-band bottom into the gap. That can't be trusted, since this defect's energy includes a gain that is the crystal's own, which in PBEsol is 0.3 eV for this cell. This is with chemical potentials, counted from the elements at 0 K, of −0.76 eV for Nb and −3.80 eV for O, in equilibrium with solid Nb₂O₃ (structure by analogy). The limit depends on how stable solid Nb₂O₃ really is, for which only a predicted structure was used.", "In that growth, with the Fermi level at the conduction-band bottom, the formation energies, in the order in which the acceptors would pin it, are 0.52 eV for the Nb vacancy (3−), 2.53 eV for O on Nb (5−), 1.39 eV for interstitial O (2−), 1.39 eV for the O vacancy (2−), 2.87 eV for O on Nb (3−), 3.96 eV for the O vacancy (4−), 3.37 eV for the O vacancy (3−, spin 1/2), 1.30 eV for interstitial O (−, spin 1/2), 1.46 eV for the Nb vacancy (−), 1.63 eV for interstitial Nb (−), 1.64 eV for the O vacancy (−, spin 1/2) and 4.92 eV for O on Nb (−). Where a defect costs more at a greater charge, by these energies it never takes that charge with the Fermi level in the gap. Around the Nb vacancy (3−), its 6 nearest O (at first 1.92 to 2.18 Å away) move by up to 0.4 Å outwards and 0.1 Å inwards.", "The Nb vacancy (3+), Nb on O (4+), the Nb vacancy (5−), the Nb vacancy (4−), interstitial Nb (3−), interstitial Nb (2−), interstitial O (4−), interstitial O (3−), Nb on O (−), O on Nb (7−) and O on Nb (6−) are left out, since each doesn't hold that charge here, and gives electrons to the conduction band or to distant atoms. Whether a defect holds a charge was tested only in PBEsol or r²SCAN, so a state that is left out might be held with the Fermi level between r²SCAN's band edge and HSE06's. A hole or an electron in a wide orbital that is made of a band's own states is taken to move with that band's edge from r²SCAN to HSE06. The formation energies above include that change, which is 0.65 eV for the O vacancy (4−), 0.65 eV for interstitial Nb (−), 0.65 eV for interstitial O (2−) and 0.33 eV for interstitial O (−, spin 1/2).", "Another form of this crystal is 3 meV per atom lower, so this one may be unstable to a distortion that this supercell can't hold.", "The remaining notes are on the crystal's structure and ground state.", "At its size, the gap in r²SCAN is typically 20 to 40% too narrow, by our tests, and can be under half the real one."]}, "run_times": {"this_property": ["Our DFT code, r²SCAN single point (48 atoms, 24 k-points): 17 s on 4 vCPUs (AMD EPYC).", "Our DFT code, HSE06 single point with band energies, 2 runs (48 atoms, 24 k-points): 2.1 min (bands at 1 k-point) and 3.0 min (bands at 2 k-points) on 32 vCPUs (AMD EPYC).", "Our DFT code, r²SCAN single point with band energies (48 atoms, 45 k-points, bands at 4 k-points): 8 s on 16 vCPUs (AMD EPYC).", "Our DFT code, r²SCAN DFPT Γ-point phonons, permittivity and Born charges with their ground state (48 atoms, 81 k-points, 81-point k-mesh for the density and further k-points of its own for the field's response): 5.2 min on 16 vCPUs (AMD EPYC 9R45).", "pydefect, finite-size charge corrections, 299 runs: 2 to 3 s each on 4 vCPUs, summing to 12 min.", "Its runs, timed or not, include those on the perfect crystal, and any on an element, but not those behind its hull of competing phases."]}}